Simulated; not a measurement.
{"formula": "Fe2VSn", "space_group": "Fm-3m", "property": "optical response and colour of a metal", "method": {"name": "r²SCAN", "program": "dft", "known_error": "In our tests on 21 metals, its reflectance near 633 nm missed the measured one by 4 percentage points in the median, but by 19 to 28 in copper, TiN and AuAl₂, and in an earlier test by 38 in VN."}, "notes": ["The spectrum is that of independent particles, without local fields or spin–orbit coupling. The free electrons' damping isn't calculated, but taken as 0.1 eV. The transitions between bands are smeared by 0.1 eV, and their lifetimes, which would smooth peaks and dips, are left out.", "A reflectance is a flat surface's at normal incidence, and the colour is that of its mirror reflection in daylight. They and ε are means over polarisations. The film is free-standing and has that mean ε, and the sunlight is AM1.5G. The sphere is far smaller than the wavelength, and a value for a range is a mean over photon energy. The dip is the lowest clear local minimum from 390 to 750 nm, and its place is only rough.", "These are the figures of the magnetic order that is given, and can change much with that order. The plasma energy and colour can be far off if the moments are false. Its magnetic order, with its orbitals, has less symmetry than the structure, and so adds to any difference between polarisations. Domains, or warmth, would average that part out.", "The lowest plasmon is taken as the first energy at which ε₁ rises through zero with an ε₂ under 2, or under 5 if that zero is sharp. The strongest peak of energy loss can lie far higher. Over 8 eV ε₁ often grazes zero, so the plasmon can be many eV wide, and another zero could have counted. Its energy hasn't been tested against measurement.", "The remaining notes are on the crystal's structure and ground state.", "r²SCAN puts the magnetic metals Cr, Fe and Co too low in energy beside many of their compounds, so one that has been made can seem unstable, most of all where that element is among its competing phases. r²SCAN puts grey tin, the reference for Sn, about 0.1 eV per atom too far below white tin, the metal (against the real difference in Mehl et al., arXiv:2010.07168). So a metal's formation energy can be about 0.1 eV too high for each Sn atom, as our fit to measured intermetallics also finds, with a wide scatter. That changes its energy above the hull only where elemental Sn is a competing phase.", "r²SCAN can give a metal moments that are too large, or that the real one lacks, and can choose the wrong order."], "caution": "The crystal's structure or ground state is in some doubt; see the notes after the results.", "structure": {"cell": {"a": 6.038}, "sites": [["Fe", "8c", 0.25, 0.25, 0.25], ["V", "4a", 0, 0, 0], ["Sn", "4b", 0.5, 0.5, 0.5]], "relaxed_in": "r²SCAN", "starting_structure": "a measured one from the Crystallography Open Database"}, "values": {"unscreened_plasma_energy_of_free_electrons_eV": 3.55, "polarisation_of_plasmon_and_onset": "in the direction in which the crystal conducts best", "lowest_plasmon_eV": 19.34, "interband_onset_eV": null, "reflectance_percent": {"450 nm": 54, "550 nm": 54, "633 nm": 54, "650 nm": 54}, "permittivity_at_633_nm": {"ε1": 7.3, "ε2": 25}, "dip_in_reflectance": {"wavelength_nm": 700, "reflectance_percent": 52}, "interband_ε2": {"0.5 eV": 35, "0.75 eV": 32, "1 eV": 34, "1.25 eV": 28, "1.5 eV": 27, "2 eV": 25, "3 eV": 15, "5 eV": 8.7}, "colour_CIELAB": {"L*": 79, "a*": -2, "b*": 0, "C*": 2}, "sunlight_absorbed_by_an_opaque_piece_percent": 43, "daylight_through_a_10_nm_film_percent": 18, "width_of_hyperbolic_range_eV": null, "absorption_of_a_small_sphere_in_water_um2_per_um3": {"400 to 700 nm": 13, "700 to 1350 nm": 4.6}, "mean_interband_ε2_from_800_to_2500_nm": 31}, "ground_state": {"method": "r²SCAN", "program": "dft", "energy_above_hull_meV_per_atom": 142, "magnetic_order": "antiferromagnetic"}, "notes_on_the_results": {"notes": ["The free electrons' plasma energy is 3.55 eV (4.2 along a, 4.2 along b and 1.8 along c). The plasmon is given for light polarised in the direction in which the crystal conducts best. That polarisation's ε₁ first rises through zero at 1.19 eV, but with an ε₂ of 29 that is too damped to count as a plasmon. The lowest zero that is sharp, or has little loss, is the plasmon at 19.34 eV.", "For light polarised in the direction in which the crystal conducts best, the ε₂ of the transitions between bands is already over 1 at 0.3 eV, the lowest energy that is looked at, so no onset is given. A clear window, in which it stays under 1 just above the plasmon, is looked for only where the plasmon lies under 5 eV.", "The absorption of a small sphere of it in water has no strong, clear peak between 0.5 and 5 eV, but rises to 59 μm² per μm³ by 5 eV. The sphere's plasmon needs ε₁ near −3.5 and a small ε₂.", "From 0.39 eV to 1.18 eV, ε₁ is negative for one polarisation and positive for another, and that is the widest of several such stretches. But to count as hyperbolic it has to be larger in size than ε₂ in both, and no such range is 0.05 eV wide. Within that stretch it comes nearest at 0.51 eV, where ε is −42 + 54i along a and 17 + 21i along c.", "The order of its spins splits polarisations that the structure makes alike, so its contrast between polarisations and any hyperbolic range may owe something to that order, and aren't given as values.", "The remaining notes are on the crystal's structure and ground state.", "In its magnetic order, a distortion strains the crystal by up to 1.8%, which is averaged out in the structure that is given."]}, "run_times": {"this_property": ["r²SCAN single point with independent-particle optics (8 atoms, 768 k-points, 65 empty bands, spin-polarised): 24 min on 4 vCPUs (AMD EPYC)."]}}